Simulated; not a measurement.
{"formula": "Ca3SiO", "space_group": "Imma", "property": "large polarons", "method": {"name": "r²SCAN, by Fröhlich's model and Feynman's solution of it, from the band masses, the Born charges and the vibrations at Γ", "program": "dft", "known_error": "In our tests on six simple semiconductors and halides, the electrons' coupling lay within 20% of the value that follows from measurements in five (listed by Devreese, arXiv:cond-mat/0004497) and was half of it in CuCl (whose measured phonon we took from memory), and holes, edges of d or f bands and compounds of Pb, Bi or Po weren't tested."}, "notes": ["Masses are in electron masses, at the polar phonons' energy from each band edge, and α is the Fröhlich coupling. The model leaves out short-range forces, which can trap a carrier whatever its α.", "The remaining notes are on the crystal's structure and ground state.", "A measured crystal that otherwise matches it is reported with a distortion to a lower symmetry, which the calculated one lacks."], "caution": "Some of these results are doubtful; see the notes after them.", "values": {"electron_frohlich_coupling": 0.276, "electron_polaron_binding_meV": 9.9, "electron_polaron_mass_m_e": 0.12, "hole_frohlich_coupling": 0.302, "hole_polaron_binding_meV": 11, "hole_polaron_mass_m_e": 0.16, "mean_longitudinal_polar_phonon_meV": 36}, "structure": {"cell": {"a": 6.637, "b": 9.388, "c": 6.66}, "sites": [["Ca", "4e", 0, 0.25, 0.0368], ["Ca", "8g", 0.25, 0.5185, 0.25], ["Si", "4e", 0, 0.25, 0.5011], ["O", "4a", 0, 0, 0]], "relaxed_in": "r²SCAN", "starting_structure": "a calculated one from the Materials Project"}, "ground_state": {"method": "r²SCAN", "program": "dft", "energy_above_hull_meV_per_atom": 0, "magnetic_order": "none"}, "notes_on_the_results": {"notes": ["ε∞ is 14.34 and ε₀ is 32.4, and 1/ε∞ − 1/ε₀, as a mean over directions, is 0.0389. The longitudinal polar modes that screen most lie between 28 and 47 meV.", "Electrons, at Γ: the conductivity mass is 0.12, and α uses ⟨√m⟩² = 0.13, over 2 bands. Summed over the polar modes, α is 0.28, and with a mean phonon of 36 meV the length √(ħ/2mω) is 28.5 Å. The polaron is bound by 9.9 meV, and its mass is 0.12. By direction and band, the masses run from about 0.046 to 0.86 or more, so one mass stands for them only roughly.", "Holes, at Γ: the conductivity mass is 0.15, and α uses ⟨√m⟩² = 0.16, over 3 bands. Summed over the polar modes, α is 0.30, and with a mean phonon of 36 meV the length √(ħ/2mω) is 26.1 Å. The polaron is bound by 10.9 meV, and its mass is 0.16. By direction and band, the masses run from about 0.052 to 0.51 or more, so one mass stands for them only roughly.", "Each band within 0.12 eV of an edge is calculated out to 0.4 Å⁻¹ from it, and interpolated smoothly between the calculated directions. The conductivity mass is from the carriers' mean squared speed in those bands, by Boltzmann's weights. Their kT is set to two fifths of the phonons' energy, so that a parabolic band's current would be carried at that energy.", "For the coupling and the range of masses, a band is taken as a parabola in each direction, which understates α and the polaron's mass where it flattens further out. Where it doesn't reach the phonons' energy, the parabola is fitted where it comes nearest to that, and is rough. In the coupling, a split-off band counts by its Boltzmann factor at 300 K, or is left out if it's over 0.04 eV away and flat in some direction. A polaron's mass is the conductivity mass times the factor that Feynman's whole solution gives for the ellipsoid that best fits its band.", "The lowest vibration at Γ, at 13 cm⁻¹, is too near zero to tell whether the crystal would distort.", "With so narrow a calculated gap, ε∞ and a light band's mass can be far off, and the polarons' values with them.", "The remaining notes are on the crystal's structure and ground state.", "In r²SCAN, a gap as narrow as this crystal's is often half the real one, or less."]}, "run_times": {"this_property": ["r²SCAN DFPT Γ-point phonons, permittivity and Born charges with their ground state (10 atoms, 192 k-points, 1,960-point k-mesh for the field's response in a reduced basis): 9.1 min on 16 vCPUs (AMD EPYC).", "r²SCAN single point with band energies, 2 runs (10 atoms, 5×5×5 k-mesh): 10 s (bands at 56 k-points) and 52 s (bands at 169 k-points) on 4 vCPUs.", "Together these used 2.5 vCPU-hours."]}}